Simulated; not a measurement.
{"formula": "La2FeN2", "space_group": "I4/mmm", "property": "orbital make-up of the electronic states", "method": {"name": "r²SCAN, with Löwdin's projections of the states", "program": "our DFT code", "known_error": "In our tests on 61 crystals, our DFT code and VASP agreed within 0.05 eV on a centre and 1 point on a share nine times in ten, but another choice of orbitals often changes a share by 10 to 60% of itself, and typically moves a centre by 0.1 eV, or by 0.3 for an early metal's d and 0.7 for a metal's p."}, "notes": ["Our DFT code projects the states on free atoms' orbitals, made orthogonal by Löwdin's method, and our own script averages over energy, so counts and shares are approximate.", "A shell's centre is the mean energy of the middle 80% of its filled states, over all its element's atoms, and its marks are the means around their 10% and 90% points. Its count includes its share of the bonds, so a formally empty shell has one too.", "What a shell has below the lowest energy that is counted, as in the 2s bands of N, O and F, is left out, so its count can be short.", "Energies are from the Fermi level, and states are counted down to −12 eV. A shell may have gaps between its marks, so its centre is a mean and needn't be a level. Weight in a distant band can pull a mark far out, and the centre too.", "Densities of states are of both spins, and are converged to about 5%, except beside narrow peaks and in dips. Those at the Fermi level are averaged over about 0.1 eV, so beside a steep edge they take in its tail.", "The rest of the states lies in shells that aren't named, such as most elements' outer s, or in no orbital, as between the atoms. Most metals' empty p shells aren't projected on, so their neighbours' counts and shares take in part of that weight.", "The d shell of La is wide enough to take in part of the neighbours' states, so its weight in the filled states and at the Fermi level can be too high.", "The f shell of La is empty in the free atom, so its count is mixed in from other states, and its weight in the filled states and at the Fermi level depends much on the projection.", "The remaining notes are on the crystal's structure and ground state.", "r²SCAN can give a metal moments that are too large, or that the real one lacks, and can choose the wrong order.", "r²SCAN puts the magnetic metals Cr, Fe and Co too low in energy beside many of their compounds, so this crystal's energy above the hull may be too high."], "caution": "The crystal's structure or ground state is in some doubt; see the notes after the results.", "structure": {"cell": {"a": 3.795, "c": 12.226}, "sites": [["La", "4e", 0, 0, 0.3547], ["Fe", "2a", 0, 0, 0], ["N", "4e", 0, 0, 0.153]], "relaxed_in": "r²SCAN", "starting_structure": "a calculated one from the Alexandria database"}, "values": {"filled_shells": {"La 5d": {"electrons_per_atom": 1.7, "centre_eV": -2.64, "lower_mark_eV": -4.5, "upper_mark_eV": -0.7}, "La 4f": {"electrons_per_atom": 0.2, "centre_eV": -2.26, "lower_mark_eV": -4.2, "upper_mark_eV": -0.5}, "Fe 3d": {"electrons_per_atom": 6.4, "centre_eV": -2.71, "lower_mark_eV": -4.7, "upper_mark_eV": -0.9}, "N 2p": {"electrons_per_atom": 4.0, "centre_eV": -3.22, "lower_mark_eV": -4.7, "upper_mark_eV": -1.8}}, "states_at_the_fermi_level_per_eV_per_atom": 0.22, "mean_states_per_eV_per_atom_in_ranges_from_the_fermi_level": {"−1.5 to 0 eV": 0.36, "−0.3 to 0 eV": 0.23, "0 to 0.3 eV": 0.23, "0 to 1.5 eV": 0.51}, "shares_at_the_fermi_level_percent": {"La 5d": 52, "Fe 3d": 19, "La 4f": 8, "N 2p": 7, "the rest": 13}, "states_at_the_fermi_level_per_eV_per_atom_of_its_element": {"La 5d": 0.29, "La 4f": 0.044, "Fe 3d": 0.21, "N 2p": 0.041}}, "ground_state": {"method": "r²SCAN", "program": "our DFT code", "energy_above_hull_meV_per_atom": 26, "magnetic_order": "antiferromagnetic", "kind_of_order_is_decided_in_this_method": false}, "notes_on_the_results": {"notes": ["Within 1.5 eV of the Fermi level the density of states, per eV and atom and averaged over about 0.1 eV, is highest (1.25) at +1.45 eV. Within 1.5 eV of the Fermi level it is lowest (0.21) at −1.15 eV.", "The remaining notes are on the crystal's structure and ground state.", "The magnetic order is undecided, since the lowest states are too close to rank with confidence."]}, "run_times": {"this_property": ["Our DFT code, r²SCAN single point with density of states (10 atoms, 243 k-points, 1,734-point k-mesh for the density of states, spin-polarised): 20 s on 16 vCPUs (Intel Xeon)."]}}